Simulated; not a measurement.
{"formula": "Cu4O3", "space_group": "I4_1/amd", "property": "the band gap as a Kohn–Sham gap plus an explicit derivative discontinuity", "method": {"name": "the GLLB-SC potential, starting from the crystal as relaxed in r²SCAN", "program": "GPAW 26.7.0", "run_in": "GLLB-SC", "in_general": "Kuisma and colleagues' potential (2010) models exact exchange, and jumps when an electron is added. It runs self-consistently on the ground state's structure, in any antiferromagnetic order, without spin–orbit coupling. Against measured gaps (Tran and Blaha's list, 2017), at measured cells, ours err by 0.35 eV without bias for 29 common s–p semiconductors. They average 0.8 eV too high for 19 wide-gap insulators, and 0.9 too low for four copper(I) compounds. GPAW gives the levels and the discontinuity, and our own scripts find the band edges. Any check in JDFTx uses pseudopotentials from an atomic solver of our own, since it can't read GPAW's files.", "caveats": ["GLLB-SC is erratic for antiferromagnets. In our tests Fe₂O₃'s gap lay 2.8 eV over the measured one, and those of MnO, Cr₂O₃, CoO and NiO 0.3 to 1.3 under."]}, "notes": ["GLLB-SC is erratic for antiferromagnets. In our tests Fe₂O₃'s gap lay 2.8 eV over the measured one, and those of MnO, Cr₂O₃, CoO and NiO 0.3 to 1.3 under. Where a second program found a gap too, that differed from GPAW's by up to 0.9 eV."], "structure": {"origin_choice": 2, "cell": {"a": 5.799, "c": 9.846}, "sites": [["Cu", "8c", 0, 0, 0], ["Cu", "8d", 0, 0, 0.5], ["O", "4a", 0, 0.75, 0.125], ["O", "8e", 0, 0.25, 0.1366]], "relaxed_in": "r²SCAN", "starting_structure": "a measured one from the Crystallography Open Database"}, "values": {"band_gap_in_GLLB-SC_in_eV": 0.94, "excess_of_the_least_direct_gap_over_the_band_gap_in_GLLB-SC_in_eV": 0.12}, "notes_on_the_results": {"notes": ["Band gap in GLLB-SC, by GPAW, on the structure and in the magnetic order that r²SCAN gave: 0.94 eV, indirect. The least direct gap is 1.06 eV. That is in the zone of the magnetic cell, which is twice as large as the crystal's primitive cell and folds its bands. It began from free atoms with the ground state's moments, so a shell that has a choice of orbitals may have filled others than the ground state's.", "The Kohn–Sham levels lie 0.70 eV apart, and the derivative discontinuity raises the empty ones by 0.24 eV.", "Band gap in r²SCAN itself, by our DFT code in the ground state: 0.60 eV, indirect.", "Moments within atomic spheres in GLLB-SC: Cu 0.02 to 0.54 μB (r²SCAN has 0.02 to 0.57), O 0.00 to 0.18 μB (r²SCAN has 0.00 to 0.15)."], "on_the_method": {"caveats": ["The least direct gap is 1.06 eV. That is in the zone of the magnetic cell, which is twice as large as the crystal's primitive cell and folds its bands. It began from free atoms with the ground state's moments, so a shell that has a choice of orbitals may have filled others than the ground state's."]}}, "run_times": {"this_calculation": ["GPAW, GLLB-SC ground state and band-edge search (28 atoms, 60 k-points, spin-polarised): 21 min on 16 vCPUs (Intel Xeon)."]}}